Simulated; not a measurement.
{"formula": "PbS", "space_group": "Fm-3m", "property": "the optical frequencies, with the atoms that move in each", "method": {"name": "lattice dynamics at Γ, starting from the crystal as relaxed in PBE", "program": "our DFT code", "run_in": "PBE", "as_run": ["Our DFT code calculated the vibrations at Γ by perturbation theory in PBE, for the relaxed crystal."], "in_general": "The harmonic frequencies at the zone centre of the primitive cell are calculated in the ground state's own method and magnetic order, for a metal or an insulator. They leave out the longitudinal shift, anharmonicity and the rest of the zone, so they can't show that a crystal is stable. Against 15 or more crystals' measurements, r²SCAN's and HSE06's highest frequency was typically 2 or 3% off, more if soft. Our DFT code gives the force constants, or VASP the forces on displaced atoms, from which our own scripts take them. The scripts impose the crystal's symmetry and the acoustic sum rule, and find the modes."}, "notes": ["Our DFT code calculated the vibrations at Γ by perturbation theory in PBE, for the relaxed crystal."], "values": {"lowest_optical_vibration_at_Γ_in_cm⁻¹": 42, "highest_vibration_at_Γ_without_the_longitudinal_shift_in_cm⁻¹": 42}, "structure": {"cell": {"a": 6.008}, "sites": [["Pb", "4a", 0, 0, 0], ["S", "4b", 0.5, 0.5, 0.5]], "relaxed_in": "PBE", "starting_structure": "a measured one from the Crystallography Open Database"}, "notes_on_the_results": {"notes": ["Optical vibrations at Γ in cm⁻¹: 42 (×3). Its kinetic energy is 87% S and 13% Pb. In a polar crystal these are the transverse frequencies.", "Each element's frequency in cm⁻¹, if one of its atoms moved in every primitive cell, all in step, with the other atoms held, as a root mean square over sites and directions: Pb 16 and S 39. The root mean square of all the frequencies at Γ, with the three acoustic ones as zero, is 30 cm⁻¹."]}, "run_times": {"this_calculation": ["Our DFT code, PBE DFPT Γ-point phonons with their ground state, 2 runs (2 atoms): 6 s (9×9×9 k-mesh) and 13 s (14×14×14 k-mesh) on 4 vCPUs (Intel Xeon)."]}}